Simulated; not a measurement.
{"formula": "NaB3O5", "space_group": "P2_1/c", "property": "relaxed structure and ground state", "method": {"name": "r²SCANh", "program": "dft", "in_general": "The crystal is relaxed with density functional theory in a plane-wave PAW code, using r²SCANh, a hybrid of r²SCAN with a tenth of exact exchange, with spin. DFT starts from a learned potential's guess (PET-MAD or PET-OMat) where that lies near the starting structure, and from the starting structure too where the guess goes far. A few collinear magnetic orders are tried wherever a moment survives, and the relaxation keeps the starting symmetry unless such an order lowers it. All this is at 0 K, for perfectly ordered crystals, without zero-point energy, spin–orbit coupling, a Hubbard U or long-range dispersion forces. Here r²SCAN relaxes each crystal first and searches its magnetic orders. r²SCANh then relaxes it again on a coarser k-mesh, and its energy is corrected to the usual mesh by the change that r²SCAN shows between the two. That leaves an error of about 2 meV per atom in an insulator, and up to 20 in a metal. Where both functionals give a crystal no moments and a gap of over 0.15 eV, and r²SCAN shows that the coarser mesh displaces its structure, that is corrected in the same way."}, "structure": {"cell": {"a": 8.909, "b": 11.061, "c": 12.041, "beta": 90.39}, "sites": [["Na", "4e", 0.0648, 0.168, 0.2121], ["Na", "4e", 0.3894, 0.0889, 0.0781], ["Na", "4e", 0.4085, 0.6306, 0.0626], ["B", "4e", 0.0135, 0.2216, 0.917], ["B", "4e", 0.1445, 0.6037, 0.4629], ["B", "4e", 0.2062, 0.6188, 0.6632], ["B", "4e", 0.2494, 0.1586, 0.4626], ["B", "4e", 0.2764, 0.1147, 0.6739], ["B", "4e", 0.2922, 0.5377, 0.8446], ["B", "4e", 0.3237, 0.5446, 0.3102], ["B", "4e", 0.3582, 0.166, 0.859], ["B", "4e", 0.3644, 0.739, 0.7869], ["O", "4e", 0.0177, 0.6753, 0.4784], ["O", "4e", 0.0604, 0.6778, 0.6737], ["O", "4e", 0.1142, 0.1888, 0.4013], ["O", "4e", 0.1748, 0.5757, 0.356], ["O", "4e", 0.2242, 0.5187, 0.7444], ["O", "4e", 0.2215, 0.1613, 0.5797], ["O", "4e", 0.227, 0.5682, 0.5522], ["O", "4e", 0.3027, 0.5039, 0.195], ["O", "4e", 0.3121, 0.042, 0.4282], ["O", "4e", 0.3022, 0.2, 0.757], ["O", "4e", 0.321, 0.7127, 0.6818], ["O", "4e", 0.3542, 0.6514, 0.8685], ["O", "4e", 0.3682, 0.253, 0.4432], ["O", "4e", 0.3976, 0.0488, 0.8779], ["O", "4e", 0.4201, 0.6509, 0.3146]], "relaxed_in": "r²SCANh", "starting_structure": "a measured one from the Crystallography Open Database", "before_relaxation": {"space_group": "P2_1/c", "cell": {"a": 8.99, "b": 11.033, "c": 12.107, "beta": 90.5}, "sites": [["Na", "4e", 0.0594, 0.161, 0.2141], ["Na", "4e", 0.3858, 0.0949, 0.0805], ["Na", "4e", 0.3992, 0.63, 0.0638], ["B", "4e", 0.0154, 0.2197, 0.9165], ["B", "4e", 0.1452, 0.6018, 0.4649], ["B", "4e", 0.2049, 0.6195, 0.6643], ["B", "4e", 0.2488, 0.1577, 0.4641], ["B", "4e", 0.2773, 0.1189, 0.6741], ["B", "4e", 0.286, 0.5403, 0.8471], ["B", "4e", 0.3214, 0.5399, 0.3115], ["B", "4e", 0.3603, 0.1726, 0.8572], ["B", "4e", 0.3601, 0.7412, 0.7882], ["O", "4e", 0.0177, 0.6729, 0.4795], ["O", "4e", 0.0598, 0.6797, 0.6742], ["O", "4e", 0.1157, 0.1913, 0.4008], ["O", "4e", 0.1735, 0.5718, 0.3593], ["O", "4e", 0.221, 0.5198, 0.7472], ["O", "4e", 0.2231, 0.1664, 0.5803], ["O", "4e", 0.2273, 0.5677, 0.5546], ["O", "4e", 0.2973, 0.5009, 0.1969], ["O", "4e", 0.3031, 0.0365, 0.4326], ["O", "4e", 0.3084, 0.2056, 0.7545], ["O", "4e", 0.3193, 0.7147, 0.6837], ["O", "4e", 0.3477, 0.6555, 0.8709], ["O", "4e", 0.3723, 0.2457, 0.4408], ["O", "4e", 0.3953, 0.0541, 0.8796], ["O", "4e", 0.4169, 0.6472, 0.3163]]}}, "values": {"volume_Å3_per_atom": 10.99, "density_g_per_cm3": 2.27, "formation_energy_eV_per_atom": -2.575, "band_gap_eV": 6.87, "least_direct_gap_eV": 6.87, "magnetic_order": "none"}, "measured": ["The calculation began from the structure of COD 2107353 (Krogh-Moe, Acta Crystallographica Section B, 1972)."], "notes_on_the_results": {"notes": ["Relaxed NaB₃O₅: space group P2_1/c, 108 atoms in the primitive cell, 10.99 Å³ per atom, 2.27 g/cm³", "Neighbours: Na1 has 7 O at 2.33 to 2.84 Å. Na2 has 6 O at 2.23 to 2.76 Å [1 more O at 3.14 Å]. Na3 has 6 O at 2.33 to 2.68 Å [1 more O at 3.04 Å]. B1, B2, B5, B6, B8 and B9 have 3 O at 1.34 to 1.40 Å. B3, B4 and B7 have 4 O at 1.43 to 1.51 Å. O1, O2, O3, O4, O7, O8, O11, O12 and O15 have 2 B at 1.35 to 1.48 Å (119 to 130° apart) and 1 Na at 2.23 to 2.50 Å. O5, O9 and O14 have 2 B at 1.35 to 1.49 Å (118 to 138° apart) and 2 Na at 2.45 to 2.76 Å. O6 and O10 have 2 B at 1.34 to 1.43 Å (121 to 140° apart) and 1 Na at 2.62 to 2.84 Å. O13 has 2 B at 1.35 and 1.51 Å (122° apart) and 2 Na at 2.39 and 2.41 Å. The shortest Na–B distance is 2.78 Å and Na–Na 3.37 Å.", "Formation energy: −2.575 eV per atom, from bcc Na (space group Im-3m), α-rhombohedral B (space group R-3m) and O₂ molecules.", "Magnetism: no moments.", "r²SCAN had relaxed the crystal to 11.05 Å³ per atom.", "Band gap (r²SCANh): 6.87 eV, direct, at Γ. On this structure r²SCAN's gap is 5.98 eV, and direct."]}, "run_times": {"this_calculation": ["The learned potential PET-MAD, first guess at the structure, which DFT may not use (108 atoms): 37 s on 4 vCPUs (Intel Xeon).", "r²SCAN single point, 4 runs (108 atoms): from 30 s (4 k-points) to 2.5 min (12 k-points, spin-polarised) on 16 vCPUs, summing to 4.7 min.", "r²SCAN relaxation (108 atoms, 12 k-points, 8 steps): 85 s on 16 vCPUs (AMD EPYC).", "r²SCANh relaxation (108 atoms, 4 k-points, 7 steps): 3.5 min on 32 vCPUs (AMD EPYC).", "r²SCAN single point with band energies, 2 runs (108 atoms, 12 k-points): 55 s (bands at 5 k-points) and 1.9 min (bands at 56 k-points) on 16 vCPUs (Intel Xeon).", "r²SCANh single point (108 atoms, 4 k-points): 49 s on 32 vCPUs (AMD EPYC).", "Together these used 4.7 vCPU-hours."]}}